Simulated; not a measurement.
{"formula": "Sr2YGaTe5", "space_group": "Cmc2_1", "property": "Bader charges", "method": {"name": "r²SCAN+rVV10, with Bader's analysis of the density", "program": "our DFT code", "known_error": "In our tests on over 100 crystals, our DFT code's and VASP's mean charges of an element differed by 0.01 e in the median, and by about 0.3 e at most, in perchlorates, where our DFT code's match a calculation with all the electrons."}, "notes": ["Sites are numbered by element in the order of the structure's list, and are given only where an element's atoms differ by 0.05 e or more.", "A Bader charge is not an oxidation state: in a salt it's usually smaller, and in an alloy it also counts how the atoms share the space.", "Our own script averages the atoms' charges, and gives any maximum of the density on a bond between two like atoms of a non-metal or metalloid to those atoms.", "The values leave out spin–orbit coupling.", "The remaining notes are on the crystal's structure and ground state.", "Without spin–orbit coupling, a narrow gap in r²SCAN+rVV10 of a compound of Sb, Te, Hg or Tl can be too wide as well as too narrow.", "With spin–orbit coupling a gap in r²SCAN+rVV10 is usually too narrow, so it needn't be nearer the real one than the gap without."], "values": {"mean_charges_e": {"Sr": 1.5, "Y": 1.86, "Ga": 0.66, "Te": -1.1}, "charges_of_unlike_sites_e": {"Te1": -0.72, "Te2": -1.32, "Te3": -1.12, "Te4": -1.37, "Te5": -0.99}, "mean_basin_volumes_Å3": {"Sr": 20.7, "Y": 16.4, "Ga": 17.6, "Te": 44.3}}, "structure": {"cell": {"a": 4.355, "b": 19.865, "c": 13.715}, "sites": [["Sr", "4a", 0, 0.1194, 0], ["Sr", "4a", 0, 0.1249, 0.3582], ["Y", "4a", 0, 0.2048, 0.6582], ["Ga", "4a", 0, 0.4404, 0.2521], ["Te", "4a", 0, 0.0438, 0.6399], ["Te", "4a", 0, 0.2937, 0.0055], ["Te", "4a", 0, 0.3134, 0.319], ["Te", "4a", 0, 0.3555, 0.6774], ["Te", "4a", 0, 0.4981, 0.9167]], "relaxed_in": "r²SCAN+rVV10", "starting_structure": "a calculated one from the Alexandria database"}, "ground_state": {"method": "r²SCAN+rVV10", "program": "our DFT code", "energy_above_hull_meV_per_atom": 9, "magnetic_order": "none"}, "run_times": {"this_property": ["Our DFT code, r²SCAN+rVV10 single point with Bader charges (18 atoms, 80 k-points): 38 s on 16 vCPUs (AMD EPYC)."]}}